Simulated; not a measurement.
{"formula": "Ba3Ti3O6(BO3)2", "space_group": "P-62m", "property": "dielectric response", "method": {"name": "r²SCAN perturbation theory, at 0 K", "program": "dft", "known_error": "In our tests against measurements, in r²SCAN, electronic permittivities under 5, in transition metals' compounds, were typically 10% off (4 crystals)."}, "notes": ["The indices and the reflectance, at normal incidence, hold well below the gap and above the vibrations, and the polarisability is by Clausius and Mossotti's relation. A single permittivity is a mean over directions, and the single index and the reflectance follow from the mean electronic permittivity. The principal indices are listed lowest first, and the birefringence is their spread.", "Tensors have x along a and y in the plane of a and b, and a Born tensor is that of the atom at its site's listed position, with a row for each direction of the field. An element's sites are numbered in the structure's order.", "The listed frequencies are harmonic, at Γ and transverse, with each degenerate set given once, and a negative one is imaginary. Stability away from Γ wasn't calculated.", "The remaining notes are on the crystal's structure and ground state.", "The gap in r²SCAN is typically 20 to 30% too narrow, by our tests."], "structure": {"cell": {"a": 8.8, "c": 3.814}, "sites": [["Ba", "3f", 0.4041, 0, 0], ["Ti", "3g", 0.7657, 0, 0.5], ["B", "2d", "1/3", "2/3", 0.5], ["O", "3f", 0.7363, 0, 0], ["O", "3g", 0.1855, 0, 0.5], ["O", "6k", 0.1858, 0.6813, 0.5]], "relaxed_in": "r²SCAN", "starting_structure": "a measured one from the Crystallography Open Database"}, "values": {"static_permittivity": null, "electronic_permittivity": 4.59, "ionic_permittivity": null, "refractive_index": 2.14, "principal_refractive_indices": [2.082, 2.082, 2.258], "birefringence": 0.176, "reflectance_below_the_gap": 0.132, "electronic_polarisability_Å3_per_formula_unit": 33.3, "static_permittivity_tensor": null, "electronic_permittivity_tensor": [[4.33, 0, 0], [0, 4.33, 0], [0, 0, 5.1]], "born_charges_e": [{"site": "Ba", "mean": 2.83, "tensor": [[3.43, 0, 0], [0, 2.24, 0], [0, 0, 2.82]]}, {"site": "Ti", "mean": 6.33, "tensor": [[5.66, 0, 0], [0, 5.34, 0], [0, 0, 7.98]]}, {"site": "B", "mean": 2.4, "tensor": [[3.5, 0.35, 0], [-0.35, 3.5, 0], [0, 0, 0.22]]}, {"site": "O1", "mean": -3.23, "tensor": [[-1.68, 0, 0], [0, -1.55, 0], [0, 0, -6.47]]}, {"site": "O2", "mean": -2.73, "tensor": [[-1.97, 0, 0], [0, -4.55, 0], [0, 0, -1.66]]}, {"site": "O3", "mean": -2.4, "tensor": [[-3.75, 0.33, 0], [0.6, -2.03, 0], [0, 0, -1.41]]}], "infrared_active_frequencies_cm-1": [-157, 80, 113, 133, 174, 225, 288, 291, 301, 330, 454, 473, 598, 612, 717, 729, 1271, 1326], "permittivity_that_each_adds": null, "other_optical_frequencies_cm-1": [-153, 73, 84, 87, 118, 121, 177, 193, 197, 217, 249, 306, 326, 424, 426, 460, 551, 717, 998, 1013], "highest_polar_longitudinal_frequency_cm-1": 1375}, "ground_state": {"method": "r²SCAN", "program": "dft", "energy_above_hull_meV_per_atom": 14, "magnetic_order": "none"}, "notes_on_the_results": {"notes": ["The static permittivity is too unsure to count as a result. A vibration at Γ is imaginary, at 157i cm⁻¹, so in r²SCAN the crystal would distort, unless zero-point motion or heat holds it. The ions' response holds only at a minimum. Moving the atoms along the vibration at 157i cm⁻¹ would lower the space group to P31m. From the electrons and the real vibrations alone, the static permittivity would be 32.0 in the plane of a and b and 14.6 along c, with a mean of 26.2.", "The lowest optical vibration's kinetic energy is 62% Ti and 35% O, and the highest one's 68% B and 31% O.", "By site, the lowest vibration's kinetic energy is 62% Ti, 18% O1 and 14% O3."]}, "run_times": {"this_property": ["r²SCAN DFPT Γ-point phonons, permittivity and Born charges with their ground state (20 atoms, 63 k-points, 63-point k-mesh for the density and further k-points of its own for the field's response): 2.0 min on 4 vCPUs (AMD EPYC 9R45)."]}}